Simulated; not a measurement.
{"formula": "Hg3Cd3P2Cl6", "space_group": "P-3m1", "property": "relaxed structure and formation energy", "method": {"name": "r²SCAN+rVV10", "program": "dft"}, "notes": ["A learned potential took the relaxation's first steps, and DFT finished it. No distortion of lower symmetry was looked for, except any that an order of spins or orbitals brings, so the crystal may be unstable against one.", "The values with spin–orbit coupling rest on a further run, with no atom moved. All the others leave it out.", "The hull is built from a list of measured and predicted phases of these elements, in the same method. Most of those were relaxed by a learned potential and then loosely by DFT, which in a few left the potential's cell as it was.", "A label such as Cd1 counts that element's sites, in the structure's order.", "Our list of phases has no other structure of this formula, so none was compared.", "The gap in r²SCAN+rVV10 is typically 20 to 30% too narrow, by our tests."], "structure": {"cell": {"a": 7.518, "c": 7.438}, "sites": [["Hg", "3e", 0.5, 0, 0], ["Cd", "1b", 0, 0, 0.5], ["Cd", "2d", "1/3", "2/3", 0.4793], ["P", "2d", "1/3", "2/3", 0.1423], ["Cl", "6i", 0.1721, 0.8279, 0.682]], "relaxed_in": "r²SCAN+rVV10", "before_relaxation": {"source": "a calculated one, made by putting other elements into a structure from the Materials Project or the Crystallography Open Database and relaxing it with the learned potential PET-OMat", "space_group": "P-3m1", "cell": {"a": 7.699, "c": 7.548}, "sites": [["Hg", "3e", 0.5, 0, 0], ["Cd", "1b", 0, 0, 0.5], ["Cd", "2d", "1/3", "2/3", 0.4761], ["P", "2d", "1/3", "2/3", 0.1385], ["Cl", "6i", 0.1732, 0.8268, 0.6764]]}}, "values": {"formation_energy_eV_per_atom": -0.901, "energy_above_hull_meV_per_atom": 20, "cohesive_energy_eV_per_atom": 2.41, "band_gap_eV": 2.72, "gap_is_direct": false, "least_direct_gap_eV": 2.98, "density_g_per_cm3": 5.54, "volume_Å3_per_atom": 26.0, "magnetic_order": "none", "formation_energy_with_spin_orbit_eV_per_atom": -0.904, "band_gap_with_spin_orbit_eV": 2.77, "least_direct_gap_with_spin_orbit_eV": 2.92, "dimensions_of_bonding": 3, "is_polar": false, "nearest_neighbours_Å": {"Hg–P": 2.41, "Cd–P": 2.51, "Cd–Cl": 2.58}, "neighbours": {"Hg": "2 P at 2.41 Å (180° apart) and 4 Cl at 3.19 Å", "Cd1": "6 Cl at 2.62 Å [CdCl₆ octahedron, angles 84 to 96°]", "Cd2": "1 P at 2.51 Å and 3 Cl at 2.58 Å [CdPCl₃, with angles of 89 and 126°]", "P": "3 Hg at 2.41 Å and 1 Cd at 2.51 Å", "Cl": "2 Cd at 2.58 and 2.62 Å (113° apart) and 2 Hg at 3.19 Å"}, "shortest_distances_of_other_pairs_Å": {"Hg–Hg": 3.76}, "lowest_mixture_of_other_formulas": [{"formula": "CdCl2", "space_group": "R-3m", "share_of_atoms": 0.6, "formation_energy_eV_per_atom": -1.429, "structure_is_from": "the Materials Project"}, {"formula": "Hg2P3Cl", "space_group": "C2/c", "share_of_atoms": 0.171, "formation_energy_eV_per_atom": -0.312, "structure_is_from": "the Materials Project"}, {"formula": "Hg", "share_of_atoms": 0.157}, {"formula": "CdP4", "space_group": "P2_1/c", "share_of_atoms": 0.071, "formation_energy_eV_per_atom": -0.136, "structure_is_from": "the Materials Project"}], "energy_above_that_mixture_meV_per_atom": 20}, "notes_on_the_results": {"notes": ["Through its 2 P and 4 Cl, Hg shares edges with 4 Hg and 2 Cd, and corners with 6 Cd. Through its 6 Cl, Cd1 shares corners with 12 Hg and 6 Cd (Cd–Cl–Cd 113°). Through its 1 P and 3 Cl, Cd2 shares edges with 3 Hg, and corners with 3 Hg and 3 Cd (Cd–Cl–Cd 113°).", "The formation energy is relative to solid Hg, hcp Cd, black P (measured enthalpies usually start from red P or else from white P, which lies higher) and Cl₂ molecules.", "No moments survive from a start with parallel spins.", "The band gap is indirect, from K to Γ. The least direct gap lies at Γ."], "on_the_method": {"known_error": "On compounds with a large volume per atom in our tests, it missed measured formation enthalpies by 0.06 eV per atom and volumes by 1.7% on average. Its competing phases and elements may have used any of our builds. Put on one zero, their energies agreed within 0.13 meV per atom in nine of ten, but about one magnetic run in fifty ended in another state."}}, "run_times": {"relaxation_and_ground_state": ["The learned potential PET-MAD, first guess at the structure, which DFT may not use (14 atoms): 13 s on 4 vCPUs (AMD EPYC).", "r²SCAN+rVV10 single point, 3 runs (14 atoms): from 12 s (18 k-points) to 24 s (5×5×5 k-mesh) on 4 vCPUs (Intel Xeon), summing to 60 s.", "r²SCAN+rVV10 relaxation (14 atoms, 3×3×3 k-mesh, 5 steps): 25 s on 4 vCPUs (Intel Xeon).", "r²SCAN+rVV10 single point with band energies (14 atoms, 3×3×3 k-mesh, bands at 40 k-points): 12 s on 16 vCPUs (Intel Xeon).", "r²SCAN+rVV10 single point with band energies (14 atoms, 3×3×3 k-mesh, bands at 6 k-points): 16 s on 4 vCPUs (Intel Xeon).", "r²SCAN+rVV10+SOC single point with band energies (14 atoms, 18 k-points, bands at 9 k-points): 10 s on 16 vCPUs (Intel Xeon).", "Together these used 13 vCPU-minutes."]}}